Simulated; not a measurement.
{"fragment": "CCC", "formula": "C3", "face": "C54-TiSi₂(111)", "about": "Part of a survey of atoms and small clusters of C, B, Si and P, some with N or O, which a precursor or co-reactant might leave in the thermal atomic layer deposition of TiSi2 on itself. The slab was cut from the crystal at rev-vdW-DF2's lattice (a = 4.805, b = 8.267, c = 8.541 Å), and is 6.9 Å thick, with its lowest 42% of atoms held and Si outermost. In rev-vdW-DF2 it had the lowest surface energy of 26 endings of 9 low-index faces that aren't polar, each in its smallest cell, at chemical potentials midway between those of the film's equilibria with its two neighbouring solids. In rev-vdW-DF2's tests of this slab with Cl, CO and an adatom, a finer k-mesh than the energies' moved an energy of adsorption by up to 0.01 eV (1.1%), a wider cell (where the site was the same) by 0.006 eV (0.5%), and more held layers by 0.04 eV (3.5%), where the percentages are of those energies' mean size. The film is taken to be this form of the crystal, though it may grow in another, or be amorphous.", "method": "Plane-wave PAW DFT. rev-vdW-DF2 made the structures and vibrations, from starts that learned potentials proposed, and r²SCAN+rVV10, optB88-vdW and RPBE are single points on those structures. optB88-vdW is close kin to rev-vdW-DF2, so their agreement shows little, and RPBE has no dispersion, so it binds large fragments too weakly. A star marks what is adsorbed. Each fragment is alone in its cell on a clean face, where a film that grows is crowded and rough. Energies are electronic, with no zero-point energy unless they say so. The slab is Ti24Si48, with its lowest 30 atoms held, in a cell of 1.36 nm² by 22.5 Å, with a dipole correction. Its k-mesh is 2×2 shifted for structures and 3×3 for energies, which are extrapolated from a Gaussian smearing of 0.2 eV. Each energy had a search for lower electronic states. rev-vdW-DF2's also tested for a magnet, and the other methods have spin only where it found one. Free molecules and solids were relaxed in rev-vdW-DF2 too, in cells and meshes of their own, and each method has one cutoff for them and the slab. Atoms count as bonded within 1.22 times the sum of their covalent radii plus 0.1 Å, and hollows of different stacking aren't told apart. Wavenumbers are with the slab held still, so by the reduced mass the stretch of a bond to one of its atoms is too low, by up to about half where that atom is much the lighter.", "search": "The learned potential PET-MAD relaxed 112 starts, which were made by docking it at random sites. It then tried 64 changes to the lowest. Another learned potential relaxed 144 more starts. DFT relaxed 5 of the proposed structures.", "known_errors": ["Against 9 binding energies of H, O and small molecules on Ru, Rh and Ir, derived from measurements, the mean absolute error was 0.33 eV (29% of the mean size) in rev-vdW-DF2, 0.49 (43%) in r²SCAN+rVV10, 0.33 (29%) in optB88-vdW and 0.29 (25%) in RPBE. In rev-vdW-DF2, all of them were too strong. RPBE's error is mostly that of NH₃ and two alkanes, which it binds too weakly or not at all. In rev-vdW-DF2, 7 differences between them of over 0.2 eV (0.61 on average) were 25% off, and 100% had the right sign. So rev-vdW-DF2 missed our pass mark (0.2 eV and 25%, with differences under 50% off and 85% right in sign). Trends between faces are barely tested. No measured case had a halogen, a precursor or a large ligand, or was on Mo or a compound.", "No measured case had B, Si, P, a bare cluster or a C–C scission, and the error in an energy of formation grows with each atom.", "A random 75 early fragments were searched again, about three times as hard and from another seed. In rev-vdW-DF2 that found a state over 0.1 eV lower (3% of a mean formation energy) in 6 of them, by at most 0.8 eV. The larger ones among them had had about 50 to 65 starts on PET-MAD, where later ones have 112."], "first_starts_that_became_something_else_on_PET-MAD": {"cyclo[CCC]*": 2}, "formation_energy_eV": {"reaction": "3 CH4(g) → CCC* + 6 H2(g)", "rev-vdW-DF2": 4.91, "r²SCAN+rVV10": 5.71, "optB88-vdW": 4.92, "RPBE": 6.1, "range": "1.19 eV, 22% of their mean size (0.80 eV without RPBE)", "signs": "agree"}, "formation_energy_per_atom_eV": {"rev-vdW-DF2": 1.64, "r²SCAN+rVV10": 1.9, "optB88-vdW": 1.64, "RPBE": 2.03}, "in_rev-vdW-DF2": {"bonded": "C to 2 Si and 2 Ti; C to 1 Si and 2 Ti; C to 1 Si and 3 Ti", "bonds_to_the_slab_Å": {"C1–Si(s)": [1.91, 1.98], "C1–Ti(s)": [2.28, 2.35], "C2–Si(s)": [2.18], "C2–Ti(s)": [2.21, 2.42], "C3–Si(s)": [1.82], "C3–Ti(s)": [2.19, 2.28, 2.38]}, "own_bonds_Å": {"C1–C2": 1.45, "C2–C3": 1.41}, "bader_charge_e": -3.49, "bader_charges_e": {"C1": -1.55, "C2": -0.57, "C3": -1.38}, "work_function_eV": {"clean": 4.68, "with_it": 4.61}, "d_band_centre_of_the_bonded_atoms_when_clean_eV": 1.11, "largest_move_of_a_slab_atom_Å": 0.86, "wavenumbers_cm-1": "328 373 405 430 506 571 675 1034 1241", "poses_and_their_eV_above_it_on_the_structures_mesh": [["C to 2 Si and 2 Ti; C to 1 Si and 2 Ti; C to 1 Si and 3 Ti", 0.0], ["C to 2 Si and 2 Ti (×2); C to 1 Si and 2 Ti", 0.35], ["C to 1 Si and 1 Ti; C to 1 Ti; C to 2 Si and 1 Ti", 0.43], ["C to 2 Si and 2 Ti; C to 1 Ti; C to 1 Si and 2 Ti", 0.43], ["C to 2 Si and 2 Ti (×2); C to 1 Si and 2 Ti", 0.65]], "structure_Å": "C1 0.00 0.00 0.08; C2 1.44 0.21 0.10; C3 1.94 1.47 -0.29; Ti(s) 0.78 0.67 -1.96; Ti(s) -2.08 -0.08 -1.02; Si(s) -0.30 -1.77 -0.57; Si(s) -0.75 1.82 0.22; Ti(s) 3.61 0.08 -0.96; Si(s) 2.22 -1.83 0.04; Ti(s) 0.90 3.53 -0.89; Si(s) 3.33 2.65 -0.26"}, "notes_on_the_results": {"doubts": ["It moves an atom of the slab by 0.86 Å, so it doesn't simply lie on the face as that was cut."]}, "run_times": ["a search for a fragment's poses with the learned potential PET-MAD (75 atoms): 618 s on 16 vCPUs (Intel Xeon).", "relaxations with a learned potential, and not DFT (75 atoms): 23 s on one shared H100.", "rev-vdW-DF2 relaxation of a slab, 6 runs (72 to 75 atoms): 25 to 338 s each on 16 vCPUs (AMD EPYC, Intel Xeon).", "rev-vdW-DF2 single point on a slab, with a search for lower electronic states, 3 runs (72 to 75 atoms): 15 to 176 s each on 16 vCPUs (AMD EPYC).", "r²SCAN+rVV10 single point on a slab, with a search for lower electronic states, 2 runs (72 to 75 atoms): 68 to 254 s each on 16 vCPUs (AMD EPYC, Intel Xeon).", "optB88-vdW single point on a slab, with a search for lower electronic states, 2 runs (72 to 75 atoms): 23 to 84 s each on 16 vCPUs (AMD EPYC, Intel Xeon).", "RPBE single point on a slab, with a search for lower electronic states, 2 runs (72 to 75 atoms): 30 to 31 s each on 16 vCPUs (AMD EPYC).", "rev-vdW-DF2 force constants of an adsorbate by finite differences in the DFT code (75 atoms): 712 s on 16 vCPUs (Intel Xeon)."]}